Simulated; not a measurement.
{"formula": "Ca2NiSn8", "space_group": "P4/mmm", "property": "electric field gradients and quadrupole couplings", "method": {"name": "r²SCAN", "program": "dft", "known_error": "In our tests on 74 crystals, 83 quadrupole couplings of various elements lay typically 10% from the measured ones, and within 25% four times in five, though small ones can be far off."}, "notes": ["The gradients are for atoms at rest. Vzz is the tensor's principal value of largest size. A coupling is the size of eQVzz/h, for the isotope's tabulated quadrupole moment Q (Stone, IAEA, INDC(NDS)-0833, 2021). A site's number counts its element's sites in the structure's order.", "Spin–orbit coupling is left out, which can move the gradients at and beside Sn. In our tests it moved some heavy elements' by next to nothing, and Bi's in Bi₂Se₃ by over half.", "The remaining notes are on the crystal's structure and ground state.", "r²SCAN puts grey tin, the reference for Sn, about 0.1 eV per atom too far below white tin, the metal (against the real difference in Mehl et al., arXiv:2010.07168). So a metal's formation energy can be about 0.1 eV too high for each Sn atom, as our fit to measured intermetallics also finds, with a wide scatter. That changes its energy above the hull only where elemental Sn is a competing phase."], "caution": "Some of these results are doubtful; see the notes after them.", "values": {"sites": {"Ca": {"Vzz_1e21_V_per_m2": 0.42, "asymmetry": 0.0, "Vzz_axis": "along c", "isotope": "43Ca", "quadrupole_coupling_size_MHz": 0.418, "highest_NQR_line_MHz": 0.09}, "Ni": {"Vzz_1e21_V_per_m2": null}, "Sn1": {"Vzz_1e21_V_per_m2": 12.2, "asymmetry": 0.1}, "Sn2": {"Vzz_1e21_V_per_m2": 15.9, "asymmetry": 0.0}, "Sn3": {"Vzz_1e21_V_per_m2": 12.1, "asymmetry": 0.08}}}, "structure": {"cell": {"a": 4.667, "c": 12.548}, "sites": [["Ca", "2g", 0, 0, 0.3085], ["Ni", "1a", 0, 0, 0], ["Sn", "2e", 0, 0.5, 0.5], ["Sn", "2h", 0.5, 0.5, 0.309], ["Sn", "4i", 0, 0.5, 0.1188]], "relaxed_in": "r²SCAN", "starting_structure": "a calculated one from the Alexandria database"}, "ground_state": {"method": "r²SCAN", "program": "dft", "energy_above_hull_meV_per_atom": 97, "magnetic_order": "none"}, "notes_on_the_results": {"notes": ["In 10²¹ V/m², Vzz comes out as −0.17 (asymmetry 0.00) at Ni. That isn't given as a value, since it changes much with the k-points.", "At Ca, a coarser mesh of k-points changes the gradient by 10%.", "At Sn1, Sn2 and Sn3, a coarser mesh of k-points may change the gradient by up to a quarter, or by 0.04 × 10²¹ V/m² where it is small."]}, "run_times": {"this_property": ["r²SCAN single point with electric field gradients (11 atoms, 726 k-points): 13 s on 16 vCPUs (AMD EPYC).", "r²SCAN single point with electric field gradients (11 atoms, 324 k-points): 23 s on 4 vCPUs (AMD EPYC).", "Together these used 5.0 vCPU-minutes."]}}